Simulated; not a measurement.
{"film": "amorphous Ga₂O₃", "defect": "one added H", "method": "Plane-wave PAW DFT in VASP 6.6.1, with the potentials In_d, Ga_d_GW, Zn, O and H, at 450 eV, in a periodic amorphous cell of about 72 metal atoms, made self-consistent at the one k-point (¼, ¼, ¼). Each run begins with a rough one in PBEsol, which in a charged cell gives a BRMIX warning, as it starts from neutral atoms. Every run is a single point at a structure that r²SCAN relaxed in our DFT code, in a cell that a learned potential had quenched. A defect's structure is a minimum from a search about one site. It needn't be the lowest there, nor its charge the stable one. The cell has one defect for about 100 O, and a uniform background cancels any charge. Its O are matched to the perfect film's by the least movement, which also names any vacant site, and a distance from the defect is from the nearest of that site and its H. r²SCAN and LAK are meta-GGAs, and HSE06 is a screened hybrid. A shift is a core electron's binding energy, as XPS sees it, less its element's mean in the perfect cell. An initial-state shift has no hole, and is that of the depth of r²SCAN's 1s level, for the metals too. A shift with the hole comes from the cost in total energy of taking an electron from one atom's O 1s, In 3d, Ga 2p or Zn 2p shell and out of the cell, while the valence electrons relax, without spin, and the atoms and the other core electrons are held. That cost less the 1s level's depth is set against its mean over eight O, or two atoms of that metal, drawn at random from the perfect cell, and the difference is added to the initial-state shift. A defect's cell is aligned with the perfect one on the levels of the half of the atoms that lie furthest from the defect. The atoms described are any hydroxyl's O, the nearest metal to any H on metal and, where electrons are trapped, the nearby metal or pair of metals whose spheres gain most s electrons in r²SCAN. Beside an H, those must also match the metals that hold the electrons in our DFT code. If that leaves no O or no metal, the most changed one is added, which is that within 4 Å whose 1s level the defect moves most, up or down. In, Ga and Zn count as bonded to O within 2.65, 2.35 and 2.5 Å, and to H within 2.45, 2.2 and 2.25, and H to O within 1.3.", "film's_making": "The film is modelled by 8 cubic, periodic and stoichiometric cells of 180 atoms, with no surface and no hydrogen of their own. A learned potential cooled each from a melt, at 10 K/ps from 1,900 to 700 K, at no pressure. r²SCAN relaxed the cells to zero pressure, though a cube keeps a shear stress of about 1 GPa, and aged them: it put a vacancy (neutral, and +2) or a proton at each O, or a hydride beside each metal atom, relaxed, undid that and relaxed again, and kept any form that was over 0.04 eV lower with no O–O or metal–metal bond. A wider search can still find lower ones. A sputtered or ALD film isn't made so, and its structure may differ.", "known_errors": "An initial-state shift can have the wrong sign beside a defect: in our first 450 or so defects, r²SCAN's hole added 0.4 to 1.0 eV at a hydroxyl, and took 0.3 to 1.0 eV from a metal with trapped electrons, 0.2 ± 0.1 from a hydride's metal and 0.1 ± 0.2 from an O beside a vacancy. Beside a charged defect that was alone, with no free carriers, the shifts would be roughly 0.2 eV higher for each positive charge and lower for each negative one, which can be 100% of them, and that isn't added. The few drawn atoms leave the zero of the shifts with a hole unsure by about 0.04 eV, or 8% of a shift of 0.5 eV. In five defects' cells, a cutoff of 600 eV or four k-points moved r²SCAN's shifts by at most 0.01 eV, or 2% of their mean size. Between gases, such shifts were within about 5% of those of PySCF with all electrons, though each metal had only two or three gases. No larger cell was tried, and no second code has repeated a film.", "lab_check": "Against hydroxyls' measured O 1s shifts in eight crystalline hydroxides and oxyhydroxides, r²SCAN's were 14% (0.16 eV) off on average, mostly too small, which passes our bar of 25%. LAK's and HSE06's were 12% off. In amorphous InGaZnO₄, ZnGa₂O₄ and ZnAl₂O₄, seven separations of O 1s from a metal's line, less the same in that metal's own oxide, were 92% (0.23 eV) off in r²SCAN, which misses that bar, though the sources themselves scatter by 0.1 to 0.3 eV. The shifts of metal–metal bonds in GaSe and InSe had the right sign and were 33% too small, but are too few for a test. No shift at a vacancy or a hydride was checked.", "series": "XPS shifts: added H atoms in amorphous Ga₂O₃", "cell": {"name": "cell 4, site 104", "atoms_with_no_defect": "Ga72 O108", "side_Å": 12.82, "film's_density_g/cm³": 5.26}, "charge": "+1", "hydrogen_is": "a hydroxyl", "atoms_within_4_Å_of_the_defect_or_described_below,_by_their_numbers_in_this_cell,_xyz_in_Å": "H 180: 0.00 0.00 0.00; O 148: -0.18 -0.49 -0.86; O 156: 0.01 0.76 1.32; Ga 56: -1.91 -1.03 -0.50; Ga 35: 1.61 1.54 0.65; O 86: 1.26 1.80 -1.19; O 155: 2.56 0.05 0.14; Ga 32: 0.66 -2.22 -1.13; O 134: -2.43 -0.15 0.99; Ga 46: -1.76 1.53 1.64; Ga 64: 0.46 -0.39 2.81; Ga 65: 2.22 0.44 -1.96; O 99: -1.21 -2.73 -0.73; O 117: 1.53 -2.76 0.46; O 104: 1.80 -1.32 -2.34; O 92: -0.54 -1.96 2.54; O 97: -2.31 2.61 0.22; Ga 54: 3.05 -1.59 0.87; O 160: -3.16 -0.44 -1.75; O 137: 2.29 -1.25 2.67; O 157: -1.09 0.12 -3.60; O 84: 1.55 1.22 3.30; Ga 48: 0.20 -3.48 1.76; O 162: 1.96 3.17 1.41", "about_this_form": ["The film doesn't go back once this defect is undone, so its changes include a lasting rearrangement."], "atoms": [{"line": "O 1s of atom 148", "is": "a hydroxyl's O", "neighbours_(and_how_many_O_each_metal_has)": "Ga at 1.85 Å (4 O), Ga at 1.94 Å (5 O); H at 1.008 Å", "from_the_defect_Å": 1.01, "in_the_perfect_film": "Ga at 1.91 Å (5 O), Ga at 1.94 Å (5 O), Ga at 1.96 Å (5 O)", "moved_from_there_Å": 1.93, "initial-state_shift_in_r²SCAN_eV": 0.18, "of_which_the_change_from_the_perfect_film_eV": 0.27, "shift_with_the_hole_eV": {"r²SCAN": 0.75, "LAK": 0.84, "HSE06": 0.75}}, {"line": "Ga 2p of atom 48", "is": "the most changed metal within 4 Å", "neighbours": "O at 1.86, 1.89, 1.93, 1.96 and 2.00 Å; nearest metal Ga at 2.86 Å", "from_the_defect_Å": 3.91, "in_the_perfect_film": "O at 1.88, 1.98, 1.98, 1.99, 2.02 and 2.04 Å; nearest metal Ga at 2.81 Å", "moved_from_there_Å": 0.18, "initial-state_shift_in_r²SCAN_eV": -0.2, "of_which_the_change_from_the_perfect_film_eV": 0.3, "shift_with_the_hole_eV": {"r²SCAN": -0.15, "LAK": -0.17, "HSE06": -0.17}}], "other_atoms_within_4_Å": {"columns": "the atom (and its neighbours), its distance from the defect in Å, its initial-state shift in r²SCAN, and the change in that from the perfect film, in eV", "rows": ["O 156 (Ga3) 1.52 0.05 0.10", "Ga 56 (4 O, was 5 O) 2.23 0.22 0.12", "Ga 35 (4 O) 2.32 -0.03 0.01", "O 86 (Ga3) 2.50 -0.35 -0.36", "O 155 (Ga3) 2.56 -0.48 -0.07", "Ga 32 (5 O) 2.57 0.21 -0.01", "O 134 (Ga3) 2.62 -0.22 0.20", "Ga 46 (5 O) 2.85 -0.17 0.02", "Ga 64 (5 O) 2.88 -0.07 0.09", "Ga 65 (5 O) 2.99 0.04 -0.26", "O 99 (Ga3, was Ga4) 3.07 0.52 0.49", "O 117 (Ga4) 3.19 0.50 0.20", "O 104 (Ga3) 3.23 0.32 -0.34", "O 92 (Ga3) 3.25 -0.41 0.17", "O 97 (Ga3) 3.49 -0.39 -0.04", "Ga 54 (5 O) 3.54 0.02 -0.04", "O 160 (Ga3) 3.64 0.63 0.56", "O 137 (Ga4) 3.73 0.31 -0.04", "O 157 (Ga3) 3.77 0.73 0.86", "O 84 (Ga4) 3.84 -0.67 -0.08", "O 162 (Ga3) 3.99 0.16 0.06"]}, "initial-state_shifts_in_r²SCAN_of_the_cell's_107_O_other_than_a_hydroxyl's": {"mean_change_from_the_perfect_film_of_the_14_within_4_Å_eV": 0.12, "greatest_eV": {"here": 0.85, "at_the_same_sites_in_the_perfect_film": 0.87}, "number_over_+0.8_eV": {"here": 1, "at_the_same_sites_in_the_perfect_film": 2}}, "rough_addition_to_the_shifts_beside_the_defect_if_it_were_alone,_with_no_background_or_free_carriers,_as_a_point_charge_in_the_film's_calculated_static_permittivity_eV": 0.23, "mean_seconds_for_one_hole_on_16_vCPUs,_with_the_last_two_starting_from_r²SCAN's_orbitals": {"the start in PBEsol": 336, "r²SCAN": 496, "LAK": 530, "HSE06": 3462}, "run_times": ["r²SCAN ground state, with core levels and field gradients, in VASP, 2 runs (180 to 181 atoms): 483 to 859 s each on 16 vCPUs (AMD EPYC, Intel Xeon).", "single points with a core hole in r²SCAN, then LAK, then HSE06, in VASP, 2 runs (181 atoms): 4,793 to 4,857 s each on 16 vCPUs (AMD EPYC, Intel Xeon).", "LAK ground state, with core levels and field gradients, in VASP (181 atoms): 675 s on 16 vCPUs (AMD EPYC).", "HSE06 ground state, with core levels and field gradients, in VASP (181 atoms): 3,165 s on 16 vCPUs (AMD EPYC)."]}